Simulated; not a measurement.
{"material": "amorphous HfSiO₄", "defect": "C in place of O", "method": "These results are calculated by density functional theory, in the hybrid HSE06 unless a key names another functional. The film is modelled by 6 periodic cells, with no surface, which were chosen from 8 for a low energy, a wide gap and few dangling bonds. First the learned potential PET-MAD-S 1.6 quenched them from the melt at about 70 K/ps, with springs to keep hot anions from pairing. r²SCAN then aged each by keeping whichever of over 100 local disturbances lowered it, and r²SCAN+rVV10 relaxed it to zero stress. Plain r²SCAN then relaxed its atoms once more. Each site is a random O atom of a cell. The film only relaxes about the defect, and isn't melted or annealed with it, so an impurity that was there during growth may be bonded otherwise. Our plane-wave PAW DFT code relaxed each charge at fixed volume and spin, first in r²SCAN (500 eV) from distorted starts and from the neighbouring charges' structures, and then in HSE06 (450 eV) from the best of those, at Γ. Spin–orbit coupling and zero-point motion are left out. Charged cells have Kumagai and Oba's correction, and vertical levels that of Gake et al., both in our own code, with the film's dielectric constants from perturbation theory in r²SCAN, at Γ in one to three of its cells.", "known_error": "In our tests, mostly on vacancies, H and main-group guests in oxides and nitrides, a site's thermodynamic level in HSE06 moved by 0.05 eV in VASP at the same structures (root mean square), by 0.2 in a cell four times as large, and by 0.2 with 60% more starts, which moved a mean of six sites by 0.1. Most hardly moved, and a few by 1 eV or more. Those starts moved HSE06's vertical levels by 0.4 eV, and formation energies in both HSE06 and r²SCAN by 0.2, apart from two sites in Si₃N₄. Where we compared them, HSE06's gaps of such cells lay from about 1.5 eV under measured ones (SiO₂ and AlN) to about 1 over (Nb₂O₅), so whether a level near an edge is in a real film's gap isn't settled.", "check_against_measurements": "In HSE06, eleven vertical levels in amorphous oxides were 0.9 eV from measured absorption, photoemission and detrapping energies (root mean square), which misses our bar of 0.6, though an absorption also has the attraction that these leave out. The error in a change was 1.2 eV, against 2.1 for predicting none. HSE06's thermodynamic levels in two silicate glasses failed against redox potentials in melts: under 80% of pairs were in order, and changes were worse than predicting none. A melt compensates each charge and these cells don't, and the errors follow the defect's charge, by about 1 eV for each unit.", "definitions": "A level is the Fermi level at which two relaxed charges are equal in energy, whatever barrier lies between them. A vertical level keeps the atoms of its first charge, and has no attraction between electron and hole. Each method's edges are its own highest filled and lowest empty levels of the same cell with nothing added. They can be tail states, and they and the film's own traps can lie on the miscoordinated atoms that a fast quench leaves. U is the level at which a charge gains an electron less that at which it loses one. It is given only at sites where every carrier is on or beside the defect, so its mean needn't be the difference of the mean levels. A carrier counts as spread if under about half of it lies in a sphere of 15 atoms' volume. So small a cell can't hold a shallow, hydrogen-like state. A state with no unpaired electron is spin-restricted. Each method has its own state of each charge, which is the lowest that it found, except that one with a spread carrier has to be 0.7 eV lower to count, and one with a carrier trapped elsewhere 0.5 eV. Charges that weren't tried can be lower, as the film itself can trap further carriers. A bond is any contact within 0.45 Å of the covalent radii's sum that no third atom bridges at over 80°. Formation energies have the Fermi level at the method's own valence edge, and exchange atoms with graphite and O₂ molecules. They leave out what the glass itself gained, where undoing the defect shows a gain. An atom's spin or share is that in its Voronoi cell.", "charges_tried": ["+2", "+1", "0", "−1", "−2"], "site": "6 of 6", "place_angstrom": [1.17, 4.69, 9.47], "bonds_of_the_O_that_was_there_in_r2scan": "Si at 1.60, Hf at 1.99 Å", "the_host_cells_atoms_by_number_of_bonds_in_r2scan": {"Hf": {"5": 3, "6": 12, "7": 3}, "O": {"2": 36, "3": 36}, "Si": {"4": 18}}, "structure_before_relaxing_made_from_the_r2scan_host": {"lattice_angstrom": [[11.503, -0.005, 0.246], [-0.005, 11.708, -0.087], [0.246, -0.087, 11.244]], "positions_angstrom": {"Hf1": [4.73, 9.12, 5.4], "Hf2": [11.22, 11.03, 1.56], "Hf3": [3.26, 10.63, 8.06], "Hf4": [6.1, 2.56, 10.02], "Hf5": [11.15, 4.14, 5.41], "Hf6": [0.31, 0.24, 9.45], "Hf7": [7.0, 9.18, 3.42], "Hf8": [7.96, 3.81, 1.02], "Hf9": [5.01, 0.48, 4.88], "Hf10": [8.44, 10.36, 5.98], "Hf11": [10.75, 2.57, 1.66], "Hf12": [3.76, 6.9, 3.51], "Hf13": [0.2, 5.58, 2.58], "Hf14": [6.19, 4.19, 4.73], "Hf15": [1.15, 3.53, 7.86], "Hf16": [9.31, 4.44, 9.1], "Hf17": [8.78, 1.14, 3.91], "Hf18": [2.84, 3.65, 4.81], "O19": [5.08, 11.12, 8.54], "O20": [7.39, 2.62, 5.31], "O21": [8.07, 10.08, 10.47], "O22": [9.92, 3.2, 11.4], "O23": [4.56, 1.51, 2.3], "O24": [4.51, 2.45, 4.93], "O25": [8.38, 10.76, 4.04], "O26": [1.13, 10.72, 4.95], "O27": [1.14, 11.14, 7.56], "O28": [5.47, 7.88, 3.83], "O29": [8.85, 7.53, 6.06], "O30": [4.18, 7.17, 1.52], "O31": [2.45, 2.82, 10.64], "O32": [10.13, 10.99, 9.15], "O33": [10.37, 10.15, 6.42], "O34": [10.85, 6.95, 7.58], "O35": [1.98, 6.53, 2.33], "O36": [0.61, 4.25, 0.92], "O37": [5.68, 4.45, 6.58], "O38": [0.27, 2.0, 8.65], "O39": [9.81, 2.66, 5.28], "O40": [4.0, 8.75, 7.37], "O41": [4.64, 1.43, 10.72], "O42": [2.02, 6.72, 7.61], "O43": [6.63, 2.12, 0.71], "O44": [2.31, 2.56, 3.18], "O45": [0.53, 8.11, 9.31], "O46": [8.84, 2.58, 2.45], "O47": [6.76, 9.24, 5.72], "O48": [8.51, 5.93, 8.13], "O49": [2.34, 0.88, 1.07], "O50": [6.34, 3.58, 2.67], "O51": [1.36, 5.11, 4.4], "O52": [9.48, 10.23, 1.32], "O53": [10.56, 0.79, 2.93], "O54": [6.78, 1.02, 3.3], "O55": [6.97, 9.44, 1.51], "O56": [10.72, 6.71, 1.57], "O57": [3.85, 10.98, 6.02], "O58": [3.78, 7.14, 5.62], "O59": [7.65, 5.52, 4.67], "O60": [10.01, 5.72, 10.44], "O61": [7.64, 3.94, 10.27], "O62": [2.98, 5.41, 11.24], "O63": [4.44, 6.16, 8.07], "O64": [8.8, 0.68, 6.1], "O65": [1.87, 8.01, 0.22], "O66": [6.29, 0.24, 6.39], "O67": [1.07, 8.8, 6.71], "O68": [2.98, 0.01, 3.55], "O69": [2.47, 0.39, 9.62], "O70": [3.12, 4.03, 7.05], "O71": [11.27, 0.98, 0.4], "O72": [0.74, 10.19, 10.8], "O73": [3.01, 9.03, 3.99], "O74": [6.84, 1.36, 8.74], "O75": [4.89, 3.74, 9.03], "O76": [7.73, 10.74, 7.99], "O77": [4.26, 5.01, 4.05], "O78": [1.16, 2.95, 5.82], "O79": [8.34, 5.67, 1.42], "O80": [8.46, 7.83, 3.58], "O81": [10.28, 5.95, 4.47], "O82": [10.96, 4.36, 7.49], "O83": [5.42, 10.47, 3.91], "O84": [8.8, 7.98, 0.19], "O85": [8.98, 8.61, 8.41], "O86": [11.08, 3.72, 3.33], "O87": [8.7, 2.96, 7.78], "O88": [1.09, 10.15, 2.43], "O89": [2.82, 9.36, 9.46], "Si90": [2.98, 1.28, 2.51], "Si91": [8.6, 2.3, 6.36], "Si92": [3.53, 7.18, 7.22], "Si93": [1.56, 8.88, 10.3], "Si94": [0.46, 10.25, 6.33], "Si95": [6.07, 2.03, 2.23], "Si96": [6.41, 0.03, 7.99], "Si97": [2.75, 6.85, 0.89], "Si98": [9.26, 7.24, 7.6], "Si99": [3.07, 1.34, 10.81], "Si100": [0.71, 7.64, 7.78], "Si101": [1.84, 4.31, 10.87], "Si102": [9.43, 6.55, 0.59], "Si103": [4.55, 4.57, 7.71], "Si104": [8.79, 6.67, 4.64], "Si105": [8.82, 10.08, 9.07], "Si106": [8.27, 9.43, 0.6], "Si107": [2.06, 10.32, 3.7], "C108": [1.17, 4.69, 9.47]}}, "gap_in_hse06_ev": 5.85, "gap_in_r2scan_ev": 4.68, "levels": [{"charges": "+2/+1", "above_valence_edge_in_hse06_ev": 2.75, "below_conduction_edge_in_hse06_ev": 3.1, "above_valence_edge_in_r2scan_ev": 1.75}, {"charges": "+1/0", "above_valence_edge_in_hse06_ev": 3.29, "below_conduction_edge_in_hse06_ev": 2.56, "above_valence_edge_in_r2scan_ev": 2.51}, {"charges": "0/−1", "above_valence_edge_in_hse06_ev": 4.41, "below_conduction_edge_in_hse06_ev": 1.44, "above_valence_edge_in_r2scan_ev": 3.41}, {"charges": "−1/−2", "above_valence_edge_in_hse06_ev": 4.13, "below_conduction_edge_in_hse06_ev": 1.73, "above_valence_edge_in_r2scan_ev": 3.31}, {"charges": "0/−2", "above_valence_edge_in_hse06_ev": 4.27, "below_conduction_edge_in_hse06_ev": 1.58, "above_valence_edge_in_r2scan_ev": 3.36}], "vertical_levels": [{"from_charge": "+1", "to_charge": "+2", "above_valence_edge_in_hse06_ev": 0.61, "below_conduction_edge_in_hse06_ev": 5.24}, {"from_charge": "+1", "to_charge": "0", "above_valence_edge_in_hse06_ev": 4.46, "below_conduction_edge_in_hse06_ev": 1.39}, {"from_charge": "0", "to_charge": "+1", "above_valence_edge_in_hse06_ev": 2.07, "below_conduction_edge_in_hse06_ev": 3.78}, {"from_charge": "−1", "to_charge": "0", "above_valence_edge_in_hse06_ev": 2.08, "below_conduction_edge_in_hse06_ev": 3.77}, {"from_charge": "−1", "to_charge": "−2", "above_valence_edge_in_hse06_ev": 5.53, "below_conduction_edge_in_hse06_ev": 0.32}, {"from_charge": "−2", "to_charge": "−1", "above_valence_edge_in_hse06_ev": 2.83, "below_conduction_edge_in_hse06_ev": 3.02}], "u_by_charge_in_hse06_ev": {"+1": 0.54, "0": 1.12, "−1": -0.28}, "states_in_hse06": [{"charge": "+2", "unpaired_electrons": 0, "carriers": "on or beside the defect", "lowest_of_the_charges_tried_at_fermi_levels": "below 2.75 eV", "formation_energy_in_r2scan_ev": 3.39, "correction_included_in_hse06_ev": 0.71, "bonds_of_the_added_C": "O at 1.43, O at 1.47, Si at 1.92, Hf at 2.33 Å", "new_bonds_between_anions": ["O22–C108 at 1.47 Å", "O60–C108 at 1.43 Å"], "other_minima": [{"uncorrected_energy_over_this_in_hse06_ev": 1.2, "unpaired_electrons": 2}], "unpaired_electrons_tried_in_either_method": [0, 2], "starts": {"HSE06": 2, "r²SCAN": 12}, "largest_force_ev_per_angstrom": 0.022, "relaxed_positions_of_atoms_that_moved_over_0.15_angstrom": {"Hf5": [11.21, 4.05, 5.56], "Hf11": [10.97, 2.46, 1.94], "Hf13": [0.25, 5.55, 2.82], "Hf15": [1.17, 3.39, 8.01], "Hf16": [9.46, 4.36, 8.99], "Hf18": [2.94, 3.64, 4.98], "O19": [4.95, 11.3, 8.48], "O20": [7.51, 2.6, 5.22], "O21": [7.98, 9.96, 10.48], "O22": [10.38, 3.57, 11.65], "O23": [4.51, 1.67, 2.26], "O30": [4.09, 6.91, 1.4], "O31": [2.08, 3.16, 10.23], "O36": [0.94, 4.06, 1.37], "O38": [0.02, 1.99, 8.62], "O39": [9.94, 2.52, 5.38], "O41": [4.45, 1.92, 10.66], "O44": [2.28, 2.54, 3.42], "O46": [8.97, 2.42, 2.31], "O48": [8.65, 6.01, 8.34], "O49": [2.2, 1.42, 1.02], "O51": [1.39, 5.01, 4.54], "O53": [10.61, 0.71, 3.05], "O55": [6.97, 9.11, 1.49], "O56": [10.77, 6.58, 1.7], "O60": [10.33, 5.62, 10.59], "O61": [7.97, 3.75, 10.33], "O62": [2.36, 5.69, 11.04], "O63": [4.49, 6.28, 7.97], "O65": [1.93, 8.28, 0.34], "O67": [1.13, 8.91, 6.79], "O68": [2.97, 0.01, 3.34], "O69": [2.34, 0.65, 9.6], "O70": [3.18, 4.01, 7.27], "O74": [6.76, 1.47, 8.65], "O75": [5.17, 4.07, 9.14], "O78": [1.24, 2.9, 6.07], "O81": [10.33, 5.91, 4.64], "O82": [11.12, 4.44, 7.61], "O84": [8.98, 7.91, 0.11], "O85": [8.92, 8.74, 8.3], "O86": [11.02, 3.71, 3.51], "O89": [2.79, 9.55, 9.46], "Si97": [2.58, 6.92, 0.88], "Si99": [2.89, 1.7, 10.7], "Si101": [1.38, 4.42, 11.08], "Si102": [9.51, 6.54, 0.72], "C108": [-0.42, 4.42, 10.42]}}, {"charge": "+1", "unpaired_electrons": 1, "carriers": "on or beside the defect", "lowest_of_the_charges_tried_at_fermi_levels": "above 2.75 eV and below 3.29 eV", "formation_energy_in_r2scan_ev": 5.15, "correction_included_in_hse06_ev": 0.19, "bonds_of_the_added_C": "O at 1.38, Si at 1.83, Hf at 2.38 Å", "new_bonds_between_anions": ["O60–C108 at 1.38 Å"], "atoms_with_most_spin": [{"atom": "C108", "spin": 0.67}, {"atom": "O60", "spin": 0.12, "from_the_added_atom_angstrom": 1.4, "bonds": "C at 1.38, Si at 1.72, Hf at 2.25 Å"}], "unpaired_electrons_tried_in_either_method": [1, 3], "starts": {"HSE06": 1, "r²SCAN": 11}, "largest_force_ev_per_angstrom": 0.016, "relaxed_positions_of_atoms_that_moved_over_0.15_angstrom": {"Hf13": [0.29, 5.5, 2.75], "Hf15": [1.1, 3.54, 8.03], "Hf16": [9.58, 4.14, 9.21], "Hf18": [2.9, 3.64, 4.97], "O19": [4.97, 11.25, 8.49], "O21": [8.06, 9.88, 10.51], "O27": [1.05, 11.26, 7.5], "O29": [8.68, 7.02, 6.28], "O31": [2.22, 3.09, 10.22], "O36": [0.77, 4.11, 1.16], "O38": [0.0, 2.07, 8.69], "O41": [4.48, 1.76, 10.66], "O44": [2.31, 2.57, 3.37], "O48": [8.79, 5.85, 8.64], "O49": [2.22, 1.34, 1.01], "O55": [7.14, 8.9, 1.5], "O56": [10.97, 6.67, 1.63], "O59": [7.68, 5.38, 4.49], "O60": [10.71, 5.66, 10.43], "O61": [7.76, 3.84, 10.3], "O62": [2.8, 5.55, 11.17], "O65": [1.94, 8.17, 0.28], "O68": [2.97, 0.02, 3.38], "O69": [2.34, 0.58, 9.58], "O70": [3.12, 4.09, 7.22], "O75": [5.06, 3.95, 9.07], "O78": [1.22, 2.94, 6.04], "O79": [8.59, 5.67, 1.18], "O80": [8.58, 7.82, 3.84], "O84": [9.2, 7.9, -0.01], "O89": [2.8, 9.52, 9.44], "Si98": [9.28, 7.09, 7.76], "Si99": [2.92, 1.62, 10.69], "Si101": [1.64, 4.45, 10.98], "Si102": [9.79, 6.53, 0.57], "Si104": [8.81, 6.52, 4.74], "Si106": [8.39, 9.19, 0.56], "C108": [0.27, 4.86, 9.83]}}, {"charge": "0", "unpaired_electrons": 0, "carriers": "on or beside the defect", "lowest_of_the_charges_tried_at_fermi_levels": "above 3.29 eV and below 4.27 eV", "formation_energy_in_r2scan_ev": 7.66, "bonds_of_the_added_C": "O at 1.46, Si at 1.79, Hf at 2.17, Hf at 2.39 Å", "new_bonds_between_anions": ["O60–C108 at 1.46 Å"], "other_minima": [{"uncorrected_energy_over_this_in_hse06_ev": 1.1, "unpaired_electrons": 2}], "unpaired_electrons_tried_in_either_method": [0, 2], "starts": {"HSE06": 2, "r²SCAN": 16}, "largest_force_ev_per_angstrom": 0.01, "relaxed_positions_of_atoms_that_moved_over_0.15_angstrom": {"Hf5": [11.21, 4.01, 5.49], "Hf13": [0.28, 5.48, 2.73], "Hf15": [1.07, 3.62, 8.09], "Hf16": [9.63, 4.13, 9.23], "Hf18": [2.88, 3.65, 4.99], "O19": [4.98, 11.22, 8.5], "O21": [8.06, 9.87, 10.5], "O29": [8.69, 7.01, 6.27], "O31": [2.22, 3.05, 10.22], "O36": [0.72, 4.08, 1.13], "O38": [-0.02, 2.04, 8.67], "O41": [4.49, 1.74, 10.66], "O44": [2.33, 2.57, 3.36], "O48": [8.77, 5.83, 8.62], "O49": [2.23, 1.31, 1.01], "O55": [7.14, 8.91, 1.5], "O56": [10.98, 6.66, 1.6], "O59": [7.67, 5.39, 4.47], "O60": [10.7, 5.7, 10.38], "O62": [2.74, 5.49, 11.2], "O65": [1.95, 8.14, 0.27], "O68": [2.95, 0.02, 3.39], "O69": [2.35, 0.55, 9.58], "O70": [3.14, 4.11, 7.2], "O75": [5.06, 3.93, 9.06], "O78": [1.23, 2.96, 6.03], "O79": [8.61, 5.67, 1.18], "O80": [8.57, 7.83, 3.84], "O84": [9.2, 7.9, 0.0], "Si98": [9.28, 7.06, 7.76], "Si99": [2.93, 1.6, 10.69], "Si101": [1.55, 4.41, 10.91], "Si102": [9.82, 6.51, 0.52], "Si104": [8.81, 6.51, 4.73], "Si106": [8.39, 9.18, 0.56], "C108": [0.3, 4.84, 9.71]}}, {"charge": "−1", "unpaired_electrons": 1, "carriers": "on or beside the defect", "formation_energy_in_r2scan_ev": 11.06, "correction_included_in_hse06_ev": 0.18, "bonds_of_the_added_C": "Si at 1.76, Hf at 2.11, Hf at 2.37 Å", "atoms_with_most_spin": [{"atom": "C108", "spin": 0.78}], "unpaired_electrons_tried_in_either_method": [1], "starts": {"HSE06": 1, "r²SCAN": 17}, "largest_force_ev_per_angstrom": 0.017, "relaxed_positions_of_atoms_that_moved_over_0.15_angstrom": {"Hf16": [9.67, 4.38, 9.23], "O30": [4.14, 7.03, 1.45], "O31": [2.29, 2.89, 10.42], "O36": [0.66, 4.16, 1.04], "O38": [0.19, 1.88, 8.52], "O39": [9.87, 2.52, 5.32], "O41": [4.57, 1.62, 10.72], "O48": [8.68, 5.77, 8.14], "O49": [2.3, 1.03, 1.02], "O55": [6.9, 9.73, 1.59], "O60": [9.7, 5.86, 10.55], "O62": [2.74, 5.46, 11.11], "O79": [8.25, 5.61, 1.62], "O82": [10.96, 4.29, 7.31], "O84": [8.56, 8.0, 0.52], "O87": [8.84, 2.88, 7.89], "Si99": [3.0, 1.47, 10.74], "Si101": [1.58, 4.35, 10.8], "Si102": [9.25, 6.57, 0.75], "Si106": [8.17, 9.53, 0.65], "C108": [0.48, 4.62, 9.45]}}, {"charge": "−2", "unpaired_electrons": 0, "lowest_of_the_charges_tried_at_fermi_levels": "above 4.27 eV", "formation_energy_in_r2scan_ev": 14.38, "correction_included_in_hse06_ev": 0.71, "bonds_of_the_added_C": "Si at 1.73, Hf at 2.07, Hf at 2.13 Å", "unpaired_electrons_tried_in_either_method": [0], "starts": {"HSE06": 1, "r²SCAN": 8}, "largest_force_ev_per_angstrom": 0.016, "relaxed_positions_of_atoms_that_moved_over_0.15_angstrom": {"Hf5": [11.24, 3.98, 5.35], "Hf8": [7.85, 3.94, 0.97], "Hf11": [10.6, 2.53, 1.58], "Hf16": [9.93, 4.34, 9.31], "O20": [7.5, 2.65, 5.43], "O21": [8.04, 9.93, 10.48], "O22": [9.71, 2.97, 11.26], "O29": [8.79, 7.29, 6.18], "O30": [4.1, 7.06, 1.46], "O31": [2.22, 2.89, 10.45], "O34": [11.0, 7.06, 7.39], "O36": [0.46, 4.17, 0.94], "O38": [0.15, 1.93, 8.51], "O39": [9.88, 2.49, 5.35], "O41": [4.48, 1.6, 10.84], "O42": [2.16, 6.78, 7.69], "O43": [6.69, 1.96, 0.73], "O48": [8.95, 5.89, 8.48], "O49": [2.24, 0.99, 1.06], "O55": [6.98, 9.63, 1.63], "O56": [10.59, 6.67, 1.68], "O60": [9.35, 5.34, 11.02], "O61": [6.94, 4.15, 10.69], "O62": [2.7, 5.4, 11.19], "O64": [8.78, 0.65, 6.31], "O67": [1.24, 8.85, 6.73], "O75": [4.81, 3.57, 8.89], "O78": [1.27, 2.85, 5.74], "O79": [8.16, 5.65, 2.0], "O80": [8.51, 7.85, 3.74], "O82": [11.01, 4.29, 7.28], "O84": [8.56, 7.87, 0.45], "O87": [8.86, 2.98, 7.93], "Si91": [8.7, 2.3, 6.53], "Si98": [9.4, 7.15, 7.66], "Si99": [2.91, 1.46, 10.79], "Si101": [1.47, 4.37, 10.74], "Si102": [9.13, 6.47, 1.0], "C108": [0.48, 4.77, 9.38]}}]}